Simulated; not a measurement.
{"formula": "Ag3VSeS3", "space_group": "R3m", "property": "lattice thermal conductivity", "of": {"temperature_K": 300}, "method": {"name": "the phonons' Boltzmann equation with three-phonon, four-phonon and isotope scattering, and wave-like tunnelling between branches, on forces from r²SCAN+rVV10", "program": "The DFT code, phono3py 4.13 and FourPhonon 1.3, with our own scripts for the force constants", "known_error": "In our test of r²SCAN near 300 K on 7 crystals with such strongly damped phonons, it was typically a factor of 1.4 from the measured value, and mostly too low."}, "notes": ["Se and S are ordered here on sites with like surroundings, over which a real sample may mix them at random. The conductivity is the ordered model's. Scattering by disorder is left out, so the disordered alloy's may be several times lower, above all where it mixes unlike masses.", "The conductivity is a mean over directions, for the perfect lattice as it is at 0 K, whether or not that survives to this temperature.", "The force constants were fitted to the forces in 170 randomly displaced supercells, with Born charges found by perturbation theory with r²SCAN.", "The strongest bonds set the cubic forces' share, which says little of a loosely held atom.", "The carriers' medians are weighted by the heat that each mode carries, and that of the free path needn't be the product of the other two. These medians follow whichever modes still carry the heat, so more scattering can raise them.", "Branches are counted from the lowest at each wavevector.", "The phonons' mesh has 1,701 wavevectors, and a listed mode's share of the heat is that of all its equivalent wavevectors together. The modes nearest Γ also stand for the longer waves that the mesh misses, so their shares, and those of the lowest frequencies, depend on the mesh. The four-phonon rates are sampled at random, so the lifetime and share of a mode that is scattered mostly that way can be far off.", "Tunnelling between branches is in the conductivity, and is left out of the shares of the heat and of the medians.", "Wavevectors q are in the reciprocal axes of the conventional cell.", "The remaining notes are on the crystal's structure and ground state.", "r²SCAN+rVV10 puts Cu's and Ag's filled d levels too high, so such a compound's gap is typically 0.6 to 1.1 eV too narrow, and can close."], "caution": "Some of these results are doubtful; see the notes after them.", "structure": {"cell": {"a": 8.577, "c": 9.94}, "sites": [["Ag", "9b", 0.1675, 0.8325, 0], ["V", "3a", 0, 0, 0.1646], ["Se", "3a", 0, 0, 0.4075], ["S", "9b", 0.1921, 0.8079, 0.7553]], "relaxed_in": "r²SCAN+rVV10", "starting_structure": "a calculated one from the Open Quantum Materials Database"}, "values": {"conductivity_W_per_m_K": 1.2, "conductivity_by_axis_W_per_m_K": {"a": 1.2, "b": 1.2, "c": 1.2}, "isotopically_pure_conductivity_W_per_m_K": 1.2, "conductivity_in_100_nm_grains_W_per_m_K": 0.82, "conductivity_by_axis_within_one_100_nm_grain_W_per_m_K": {"a": 0.84, "b": 0.84, "c": 0.8}, "frequency_below_which_heat_is_carried_in_100_nm_grains_cm-1": {"50%": 23, "90%": 53}, "percent_of_heat_by_the_lowest_three_branches_in_100_nm_grains": 73, "lattice_thermal_diffusivity_mm2_per_s": 0.86, "isochoric_heat_capacity_MJ_per_m3_K": 1.44, "heat_carriers": {"median_free_path_nm": 41, "median_speed_km_per_s": 1.7, "median_lifetime_ps": 22, "percent_of_heat_capacity_that_carries_half_the_heat": 0.5}, "frequency_below_which_heat_is_carried_cm-1": {"50%": 19, "90%": 48}, "percent_of_heat_by_frequency_cm-1": {"0 to 10": 17, "10 to 20": 41, "20 to 30": 23, "30 to 40": 5, "40 to 50": 7, "50 to 60": 4, "over 60": 4}, "percent_of_heat_by_branch": {"1": 26, "2": 34, "3": 22, "4": 4, "5": 6, "6": 5, "7 to 24": 3}, "modes_that_carry_the_most_heat": [{"branch": 3, "at": "q = (1/9, 0, 0)", "equivalent_wavevectors": 6, "frequency_cm-1": 15, "speed_km_per_s": 3.1, "lifetime_ps": 90, "percent_of_heat": 9.9}, {"branch": 1, "at": "q = (1/9, 0, 0)", "equivalent_wavevectors": 6, "frequency_cm-1": 7, "speed_km_per_s": 1.7, "lifetime_ps": 160, "percent_of_heat": 5.2}, {"branch": 2, "at": "q = (1/9, 0, 0)", "equivalent_wavevectors": 6, "frequency_cm-1": 9, "speed_km_per_s": 1.9, "lifetime_ps": 100, "percent_of_heat": 4.1}, {"branch": 2, "at": "q = (1/9, 1/9, 1/7)", "equivalent_wavevectors": 12, "frequency_cm-1": 15, "speed_km_per_s": 2.0, "lifetime_ps": 51, "percent_of_heat": 3.2}, {"branch": 3, "at": "q = (0, 0, 1/7)", "equivalent_wavevectors": 2, "frequency_cm-1": 12, "speed_km_per_s": 2.5, "lifetime_ps": 91, "percent_of_heat": 2.2}, {"branch": 3, "at": "q = (1/9, 0, 1/7)", "equivalent_wavevectors": 6, "frequency_cm-1": 23, "speed_km_per_s": 3.1, "lifetime_ps": 20, "percent_of_heat": 1.9}, {"branch": 3, "at": "q = (0, 1/9, 1/7)", "equivalent_wavevectors": 6, "frequency_cm-1": 19, "speed_km_per_s": 2.6, "lifetime_ps": 29, "percent_of_heat": 1.9}, {"branch": 2, "at": "q = (0, 1/9, 1/7)", "equivalent_wavevectors": 6, "frequency_cm-1": 14, "speed_km_per_s": 1.9, "lifetime_ps": 46, "percent_of_heat": 1.7}], "heat_capacity_weighted_anharmonic_linewidth_percent_of_frequency": 5.4, "cubic_forces_at_classical_thermal_displacements_percent_of_harmonic": 22, "four_phonon_percent_of_heat_carrying_phonons_scattering": 46, "tunnelling_percent_of_conductivity": 8}, "ground_state": {"method": "r²SCAN+rVV10", "program": "dft", "energy_above_hull_meV_per_atom": 81, "magnetic_order": "none"}, "notes_on_the_results": {"notes": ["The conductivity would be 103% higher without four-phonon scattering, and 1% lower in the relaxation-time approximation. The rise without four-phonon scattering is more than those collisions' share suggests, partly since it rests on modes with little other scattering, which are sampled coarsely.", "Our own correction for the longest sound waves, which phono3py's mesh samples poorly, gives 13% of the conductivity.", "The grains' walls are taken to scatter every phonon. The conductivity in grains includes 0.10 W/(m K) of tunnelling, which was calculated again with the walls' scattering added to the modes' widths. The values by axis within one grain include tunnelling.", "Tunnelling isn't calculated again for the mean values without four-phonon scattering and with one isotope of each element, but is held at 0.10 W/(m K).", "By the fitted force constants, the lowest optical mode at Γ is 32 cm⁻¹, with 82% of its kinetic energy on Ag; and the lowest mode of the waves that double the cell, at q = (0, 1/2, 1), is 14 cm⁻¹, with 80% of its kinetic energy on Ag and 10% on S. Under 40 cm⁻¹ the fit can be off by tens of cm⁻¹, and can hide a weak instability. A mode can be low because its atoms are heavy, so these shares needn't show which atom is held most loosely.", "At 300 K its phonons are strongly damped. Heat then also shifts their frequencies, which is left out, and can change the value by a third or more.", "A separate calculation of its harmonic spectrum, by frozen waves, found no imaginary mode at its own wavevectors."]}, "run_times": {"this_property": ["Drawing of randomly displaced supercells: 2 s on 4 vCPUs (AMD EPYC).", "r²SCAN+rVV10 single point, 112 runs: from 5 s (32 atoms, 2×2×2 k-mesh) to 19 s (40 atoms, 12 k-points) on 16 vCPUs, summing to 22 min.", "r²SCAN+rVV10 single point, 62 runs: from 14 s (24 atoms, 9 k-points) to 32 s (32 atoms, 6 k-points) on 4 vCPUs (AMD EPYC), summing to 24 min.", "r²SCAN DFPT permittivity and Born charges with their ground state (8 atoms, 112 k-points, further k-points of its own for the field's response): 21 s on 16 vCPUs (AMD EPYC).", "phono3py and FourPhonon, phonon Boltzmann transport with three-phonon scattering and randomly sampled four-phonon processes, after a fit of force constants to given forces (8 atoms, 1,701 three-phonon q-points): 3.1 min on 16 vCPUs (Intel Xeon).", "Together these used 8.4 vCPU-hours."]}}